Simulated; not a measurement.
{"formula": "InGaWO6", "space_group": "P-31c", "property": "lattice thermal conductivity", "of": {"temperature_K": 600}, "method": {"name": "the phonons' Boltzmann equation with three-phonon, four-phonon and isotope scattering, and wave-like tunnelling between branches, on forces from r²SCAN", "program": "The DFT code, phono3py 4.13 and FourPhonon 1.3, with our own scripts for the force constants", "known_error": "In our test of r²SCAN near 300 K on 7 crystals with such strongly damped phonons, it was typically a factor of 1.4 from the measured value, and mostly too low."}, "notes": ["The crystal is taken as perfectly ordered, and any mixing of its elements on one kind of site, as in a solid solution, would usually lower the conductivity, and greatly if their masses differ widely.", "The conductivity is a mean over directions, for the perfect lattice as it is at 0 K, whether or not that survives to this temperature.", "The force constants were fitted to the forces in 78 randomly displaced supercells, with Born charges found by perturbation theory with r²SCAN.", "The strongest bonds set the cubic forces' share, which says little of a loosely held atom.", "The carriers' medians are weighted by the heat that each mode carries, and that of the free path needn't be the product of the other two. These medians follow whichever modes still carry the heat, so more scattering can raise them.", "Branches are counted from the lowest at each wavevector.", "The phonons' mesh has 405 wavevectors, and a listed mode's share of the heat is that of all its equivalent wavevectors together. The modes nearest Γ also stand for the longer waves that the mesh misses, so their shares, and those of the lowest frequencies, depend on the mesh.", "Tunnelling between branches is in the conductivity, and is left out of the shares of the heat and of the medians.", "Wavevectors q are in the reciprocal axes of the conventional cell.", "The values leave out spin–orbit coupling.", "The remaining notes are on the crystal's structure and ground state.", "In a wide-gap oxide of Ti, V, Nb, Ta, Mo or W, the gap in r²SCAN is typically 0 to 15% below the measured edge of absorption, by our tests."], "caution": "Some of these results are doubtful; see the notes after them.", "structure": {"cell": {"a": 5.064, "c": 9.211}, "sites": [["In", "2b", 0, 0, 0], ["Ga", "2c", "1/3", "2/3", 0.25], ["W", "2d", "2/3", "1/3", 0.25], ["O", "12i", 0.0084, 0.3593, 0.6356]], "relaxed_in": "r²SCAN", "starting_structure": "a calculated one from the Alexandria database"}, "values": {"conductivity_W_per_m_K": 3.3, "conductivity_by_axis_W_per_m_K": {"a": 3.5, "b": 3.5, "c": 3.1}, "isotopically_pure_conductivity_W_per_m_K": 3.3, "conductivity_in_100_nm_grains_W_per_m_K": 2.6, "conductivity_by_axis_within_one_100_nm_grain_W_per_m_K": {"a": 2.8, "b": 2.8, "c": 2.3}, "frequency_below_which_heat_is_carried_in_100_nm_grains_cm-1": {"50%": 68, "90%": 236}, "percent_of_heat_by_the_lowest_three_branches_in_100_nm_grains": 59, "lattice_thermal_diffusivity_mm2_per_s": 0.99, "isochoric_heat_capacity_MJ_per_m3_K": 3.35, "heat_carriers": {"median_free_path_nm": 24, "median_speed_km_per_s": 3.0, "median_lifetime_ps": 5.6, "percent_of_heat_capacity_that_carries_half_the_heat": 0.43}, "frequency_below_which_heat_is_carried_cm-1": {"50%": 56, "90%": 178}, "percent_of_heat_by_frequency_cm-1": {"0 to 50": 34, "50 to 100": 41, "100 to 150": 11, "150 to 200": 4, "200 to 250": 2, "250 to 300": 2, "300 to 350": 2, "over 350": 4}, "percent_of_heat_by_branch": {"1": 20, "2": 19, "3": 30, "4": 3, "5": 3, "6": 3, "7 to 54": 23}, "modes_that_carry_the_most_heat": [{"branch": 3, "at": "q = (1/9, 0, 0)", "equivalent_wavevectors": 6, "frequency_cm-1": 55, "speed_km_per_s": 6.4, "lifetime_ps": 14, "percent_of_heat": 11.8}, {"branch": 3, "at": "q = (0, 0, 1/5)", "equivalent_wavevectors": 2, "frequency_cm-1": 39, "speed_km_per_s": 5.2, "lifetime_ps": 42, "percent_of_heat": 7.6}, {"branch": 3, "at": "q = (1/9, 0, 1/5)", "equivalent_wavevectors": 12, "frequency_cm-1": 66, "speed_km_per_s": 5.8, "lifetime_ps": 5.8, "percent_of_heat": 6.8}, {"branch": 1, "at": "q = (1/9, 0, 1/5)", "equivalent_wavevectors": 12, "frequency_cm-1": 33, "speed_km_per_s": 2.8, "lifetime_ps": 25, "percent_of_heat": 6.8}, {"branch": 2, "at": "q = (1/9, 0, 1/5)", "equivalent_wavevectors": 12, "frequency_cm-1": 36, "speed_km_per_s": 3.1, "lifetime_ps": 11, "percent_of_heat": 4.0}, {"branch": 2, "at": "q = (1/9, 0, 0)", "equivalent_wavevectors": 6, "frequency_cm-1": 29, "speed_km_per_s": 3.2, "lifetime_ps": 17, "percent_of_heat": 3.8}, {"branch": 1, "at": "q = (1/9, 0, 0)", "equivalent_wavevectors": 6, "frequency_cm-1": 25, "speed_km_per_s": 3.0, "lifetime_ps": 15, "percent_of_heat": 2.9}, {"branch": 1, "at": "q = (1/9, 0, 2/5)", "equivalent_wavevectors": 12, "frequency_cm-1": 48, "speed_km_per_s": 2.4, "lifetime_ps": 10, "percent_of_heat": 1.7}], "heat_capacity_weighted_anharmonic_linewidth_percent_of_frequency": 6.3, "cubic_forces_at_classical_thermal_displacements_percent_of_harmonic": 21, "four_phonon_percent_of_heat_carrying_phonons_scattering": 8, "tunnelling_percent_of_conductivity": 21}, "ground_state": {"method": "r²SCAN", "program": "dft", "energy_above_hull_meV_per_atom": 42, "magnetic_order": "none"}, "notes_on_the_results": {"notes": ["The conductivity would be 7% higher without four-phonon scattering, and unchanged in the relaxation-time approximation.", "Our own correction for the longest sound waves, which phono3py's mesh samples poorly, gives 14% of the conductivity.", "The grains' walls are taken to scatter every phonon. The conductivity in grains includes 0.72 W/(m K) of tunnelling, which was calculated again with the walls' scattering added to the modes' widths. The values by axis within one grain include tunnelling.", "Tunnelling isn't calculated again for the mean values without four-phonon scattering and with one isotope of each element, but is held at 0.72 W/(m K).", "By the fitted force constants, the lowest optical mode at Γ is 80 cm⁻¹, moving the atoms mostly along c, with 64% of its kinetic energy on Ga and 28% on W; and the lowest mode of the waves that double the cell, at M, is 52 cm⁻¹, with 50% of its kinetic energy on W and 43% on In. A mode can be low because its atoms are heavy, so these shares needn't show which atom is held most loosely.", "At 600 K its phonons are strongly damped. Heat then also shifts their frequencies, which is left out, and can change the value by a third or more.", "A separate calculation of its harmonic spectrum, by frozen waves, found no imaginary mode at its own wavevectors."]}, "run_times": {"this_property": ["Drawing of randomly displaced supercells: 2 s on 4 vCPUs (AMD EPYC).", "r²SCAN single point, 66 runs: from 8 s (72 atoms, 6 k-points) to 19 s (90 atoms, 2×2×2 k-mesh) on 16 vCPUs, summing to 14 min.", "r²SCAN single point, 16 runs (54 atoms): from 22 s (6 k-points) to 31 s (2×2×2 k-mesh) on 4 vCPUs (AMD EPYC), summing to 7.2 min.", "r²SCAN DFPT permittivity and Born charges with their ground state (18 atoms, 48 k-points, further k-points of its own for the field's response): 19 s on 16 vCPUs (AMD EPYC).", "phono3py and FourPhonon, phonon Boltzmann transport with three-phonon scattering and randomly sampled four-phonon processes, after a fit of force constants to given forces (18 atoms, 405 three-phonon q-points): 3.7 min on 16 vCPUs (AMD EPYC).", "Together these used 5.3 vCPU-hours."]}}